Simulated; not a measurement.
{"formula": "Tl4Ta2S11", "space_group": "P-1", "property": "relaxed structure and ground state", "method": {"name": "LDA", "program": "dft", "in_general": "The crystal is relaxed with density functional theory in a plane-wave PAW code, using LDA, the local density approximation, with spin. DFT starts from a learned potential's guess (PET-MAD or PET-OMat) where that lies near the starting structure, and from the starting structure too where the guess goes far. A few collinear magnetic orders are tried wherever a moment survives, and the relaxation keeps the starting symmetry unless such an order lowers it. All this is at 0 K, for perfectly ordered crystals, without zero-point energy, spin–orbit coupling, a Hubbard U or long-range dispersion forces.", "caveats": ["Spin–orbit coupling, which is left out, may narrow this gap. In our tests on 202 insulators with thallium, pooled over methods from PBE and r²SCAN to hybrids and G₀W₀, it took 0.15 eV off the gap in the median, and up to 1.0.", "Its PAW files were made for PBE, and in tests two programs' LDA formation energies typically differed by 0.01 eV per atom, and by 0.02 in oxides."]}, "values": {"volume_Å3_per_atom": 23.42, "density_g_per_cm3": 6.39, "formation_energy_eV_per_atom": -0.57, "band_gap_eV": 1.14, "least_direct_gap_eV": 1.2, "magnetic_order": "none"}, "structure": {"cell": {"a": 7.363, "b": 8.634, "c": 13.063, "alpha": 73.86, "beta": 88.52, "gamma": 86.67}, "sites": [["Tl", "2i", 0.0089, 0.2762, 0.3854], ["Tl", "2i", 0.2512, 0.596, 0.9205], ["Tl", "2i", 0.2819, 0.0166, 0.9313], ["Tl", "2i", 0.4361, 0.2434, 0.5155], ["Ta", "2i", 0.1692, 0.8877, 0.3111], ["Ta", "2i", 0.389, 0.6276, 0.2016], ["S", "2i", 0.038, 0.323, 0.6154], ["S", "2i", 0.0947, 0.9294, 0.7489], ["S", "2i", 0.0984, 0.554, 0.1559], ["S", "2i", 0.1089, 0.8016, 0.1345], ["S", "2i", 0.1484, 0.1393, 0.1698], ["S", "2i", 0.231, 0.9604, 0.4613], ["S", "2i", 0.2339, 0.5956, 0.391], ["S", "2i", 0.3704, 0.523, 0.6836], ["S", "2i", 0.4559, 0.339, 0.2564], ["S", "2i", 0.4865, 0.8645, 0.2531], ["S", "2i", 0.4672, 0.2978, 0.9621]], "relaxed_in": "LDA", "starting_structure": "a measured one from the Crystallography Open Database", "before_relaxation": {"space_group": "P-1", "cell": {"a": 7.837, "b": 8.902, "c": 13.176, "alpha": 72.69, "beta": 88.74, "gamma": 85.67}, "sites": [["Tl", "2i", 0.0016, 0.2809, 0.382], ["Tl", "2i", 0.249, 0.5836, 0.9148], ["Tl", "2i", 0.2805, 0.0342, 0.9317], ["Tl", "2i", 0.4362, 0.2377, 0.5264], ["Ta", "2i", 0.1626, 0.8912, 0.3095], ["Ta", "2i", 0.3792, 0.6347, 0.1955], ["S", "2i", 0.027, 0.3195, 0.6167], ["S", "2i", 0.0966, 0.9327, 0.7501], ["S", "2i", 0.104, 0.5601, 0.1519], ["S", "2i", 0.107, 0.8018, 0.13], ["S", "2i", 0.1286, 0.1423, 0.1677], ["S", "2i", 0.2274, 0.9607, 0.4554], ["S", "2i", 0.2299, 0.5995, 0.3903], ["S", "2i", 0.3858, 0.5087, 0.6865], ["S", "2i", 0.4588, 0.3504, 0.2578], ["S", "2i", 0.4595, 0.8722, 0.243], ["S", "2i", 0.4888, 0.2976, 0.967]]}}, "measured": ["Measured at an unlisted temperature: a = 7.837 Å, b = 8.902 Å, c = 13.176 Å, α = 72.69°, β = 88.74° and γ = 85.67° (Teske and Bensch, Zeitschrift für anorganische und allgemeine Chemie 627, 385, 2001; COD 1535383). The relaxed volume is 9.0% smaller. In the measured cell, the relaxed fractional coordinates put every atom within 0.25 Å of its measured place."], "notes_on_the_results": {"notes": ["Relaxed Tl₄Ta₂S₁₁: space group P-1, 34 atoms in the primitive cell, 23.42 Å³ per atom, 6.39 g/cm³", "Neighbours: Tl1 has 9 S at 2.96 to 3.46 Å and 1 Tl at 3.57 Å [1 more S at 3.66 Å]. Tl2 has 8 S at 2.87 to 3.63 Å and 1 Tl at 3.69 Å [1 more S at 3.80 Å]. Tl3 has 6 S at 2.90 to 3.21 Å and 2 Tl at 3.68 and 3.69 Å [1 more S at 3.65 Å]. Tl4 has 8 S at 2.90 to 3.31 Å and 1 Tl at 3.57 Å [1 more S at 3.69 Å]. Ta1 and Ta2 have 7 S at 2.28 to 2.67 Å [distorted TaS₇ pentagonal bipyramid]. S1, S2, S3 and S8 have 1 S at 2.08 to 2.10 Å, 1 Ta at 2.40 to 2.43 Å (S–S–Ta 64 to 67°) and 3 Tl at 2.96 to 3.45 Å. S4 has 1 S at 2.08 Å, 2 Ta at 2.51 and 2.67 Å and 2 Tl at 3.08 and 3.21 Å. S5 has 1 S at 2.09 Å, 1 Ta at 2.43 Å (S–S–Ta 65°) and 1 Tl at 3.46 Å. S6 and S11 have 1 Ta at 2.28 to 2.30 Å and 4 Tl at 2.87 to 3.19 Å. S7 has 1 S at 2.08 Å, 2 Ta at 2.47 and 2.65 Å and 3 Tl (1 at 3.29, 1 at 3.31 and 1 at 3.32 Å). S9 has 1 S at 2.10 Å, 1 Ta at 2.42 Å (S–S–Ta 64°) and 2 Tl at 3.08 and 3.25 Å. S10 has 2 Ta at 2.45 and 2.47 Å (84° apart) and 2 Tl at 2.90 and 2.97 Å. The shortest Ta–Ta distance is 3.31 Å and Tl–Ta 3.66 Å.", "Formation energy: −0.570 eV per atom, from hcp Tl (space group P6_3/mmc), bcc Ta (space group Im-3m) and orthorhombic S₈ (space group Fddd).", "Magnetism: no moments survive from a start with parallel spins.", "Band gap (LDA): 1.14 eV, indirect, from a point near k = (−0.15, 0.26, 0.08) to a point near k = (−0.23, 0.41, 0.47). At their nearest, the two edges' k-points lie 0.21 Å⁻¹ apart. The least direct gap is 1.20 eV, at a point near k = (−0.19, 0.39, 0.39). Spin–orbit coupling, which is left out, may narrow this gap. In our tests on 202 insulators with thallium, pooled over methods from PBE and r²SCAN to hybrids and G₀W₀, it took 0.15 eV off the gap in the median, and up to 1.0. Here k is in the reciprocal axes of the conventional cell."]}, "run_times": {"this_calculation": ["The learned potential PET-MAD, first guess at the structure, which DFT may not use (34 atoms): 15 s on 4 vCPUs (Intel Xeon).", "LDA single point (34 atoms, 18 k-points, spin-polarised): 16 s on 16 vCPUs (AMD EPYC).", "LDA relaxation, 3 runs (34 atoms): from 7 s (18 k-points, 2 steps) to 35 s (18 k-points, 12 steps) on 16 vCPUs, summing to 68 s.", "LDA single point with band energies, 3 runs (34 atoms, 18 k-points): from 18 s (bands at 30 k-points) to 67 s (bands at 74 k-points) on 16 vCPUs, summing to 2.1 min.", "Together these used 57 vCPU-minutes."]}}